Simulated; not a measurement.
{"formula": "PdAl", "space_group": "Pm-3m", "property": "surface energy and work function", "of": {"face": "(1 0 0)", "terminations": ["Pd, with Al at 1.53 Å beneath it as cut", "Al, with Pd at 1.53 Å beneath it as cut"]}, "method": {"name": "r²SCAN on a slab", "program": "dft", "known_error": "In our r²SCAN tests, work functions were 0.2 eV too low on average and up to 0.7 (37 faces of 16 crystals), and five elements' mean surface energies within 21% of measurement; compounds' are untested."}, "notes": ["The surface stress is rough: in our test on one face of a metal, it went from 0.8 to 1.9 N/m with the mesh and the thickness.", "The cut breaks 43.0 Pd–Al (2.64 Å), 10.7 Al–Al (3.05 Å) and 10.7 Pd–Pd (3.05 Å) bonds per nm², for the two new faces together.", "The slab's two sides differ, so its energy and stress are their means, and any pair of numbers is in the order of the terminations.", "The slab is bare and stoichiometric. A learned potential (PET-OMat) chose its cut and starting positions, from which r²SCAN relaxed it, with its middle held. A reconstruction may have been missed, and no other thickness was tried.", "The remaining notes are on the crystal's structure and ground state.", "A real form can lie above another if it is made at high pressure or temperature. DFT can also misrank two forms, as r²SCAN puts rutile above anatase, and hcp Co above bcc."], "values": {"mean_surface_energy_J_per_m2": 2.01, "work_function_eV": [4.76, 4.0], "mean_tensile_surface_stress_averaged_over_directions_N_per_m": 1.7, "outer_atoms_move_out_from_slab_middle_A": [{"Pd": -0.14}, {"Al": -0.07}]}, "structure": {"cell": {"a": 3.052}, "sites": [["Pd", "1a", 0, 0, 0], ["Al", "1b", 0.5, 0.5, 0.5]], "relaxed_in": "r²SCAN", "starting_structure": "a calculated one from the Materials Project", "slab": {"atoms": 10, "thickness_A": 15.3, "surface_cell": {"a": 3.05, "b": 3.05, "gamma": 90.0}}}, "ground_state": {"method": "r²SCAN", "program": "dft", "energy_above_hull_meV_per_atom": 35, "magnetic_order": "none"}, "notes_on_the_results": {"notes": ["Another cut of this face gives 1.89 J/m².", "Another cut of this face gives 1.9 J/m².", "The remaining notes are on the crystal's structure and ground state.", "The crystal lies 35 meV per atom above another structure of this formula, one from the Materials Project in space group P2_13."]}, "run_times": {"this_property": ["The learned potential PET-OMat, first guess at the structure, which DFT may not use (2 atoms): 6 s on 4 vCPUs (Intel Xeon).", "The learned potential PET-OMat, screening and relaxations of candidate slabs, 3 runs (at most 112 atoms): from 21 s (1 face) to 71 s (7 faces) on 16 vCPUs, summing to 1.9 min.", "r²SCAN relaxation in a fixed cell (14 atoms, 108 k-points, cell with vacuum, 4 steps): 42 s on 4 vCPUs (Intel Xeon Platinum 8488C).", "r²SCAN relaxation in a fixed cell, 5 runs (cell with vacuum): from 7 s (20 atoms, 81 k-points, 4 steps) to 25 s (36 atoms, 45 k-points, 5 steps) on 16 vCPUs (AMD EPYC), summing to 74 s.", "r²SCAN single point, 8 runs: from 11 s (2 atoms, 7,128 k-points) to 90 s (14 atoms, 234 k-points, cell with vacuum) on 4 vCPUs, summing to 4.0 min.", "r²SCAN single point, 4 runs (cell with vacuum): from 13 s (20 atoms, 169 k-points) to 28 s (36 atoms, 104 k-points) on 16 vCPUs (AMD EPYC), summing to 73 s.", "Together these used 89 vCPU-minutes.", "These runs were for 6 cuts of its faces together."]}}